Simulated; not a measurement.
{"formula": "MgZn2O3", "space_group": "Imm2", "property": "point defect", "of": {"defect": "interstitial Zn"}, "method": {"name": "r²SCAN supercell at one k-point, searched from several starting structures in PBEsol, relaxed in VASP, given its energies by single points in our DFT code, corrected for its size, and set against HSE06's band edges", "program": "VASP 6.6.1 for the supercells' structures, with our DFT code for their energies, our DFT code for the band edges and the permittivity, and pydefect 0.10.1 for the correction", "known_error": "This sort of defect wasn't checked systematically, but donors' levels deeper than 0.1 eV were 0.4 eV from measured ones on average, and anion vacancies' 0.6 eV; formation energies were 0.5 eV off for Schottky and Frenkel pairs, nearly all in halides, and a like calculation of neutral oxygen vacancies was 0.8 eV off. All those tests but the oxygen vacancies' had VASP's energies for the supercells, and not our DFT code's. The cells weren't relaxed again in our DFT code, which would usually change the energies only slightly."}, "notes": ["Charges from +2 to 0 were calculated, in a supercell of 54 atoms whose images lie 9.6 Å apart. There, at one mean-value k-point, away from Γ, VASP relaxed six defect structures with PBEsol, and then, with r²SCAN, the best at each charge that the defect held. A relaxation stops, often at its first step in the second functional, once it is predicted to gain under 4 meV more in the first or 8 meV in the second, and that gain is counted. One that runs out of steps may have up to 50 meV left. The size correction (after Kumagai and Oba) uses a static permittivity of 7.5 to 7.8 by axis.", "The remaining notes are on the crystal's structure and ground state.", "The gap of an oxide of Zn, Cd, In or tetravalent Sn in r²SCAN is often half the real one."], "caution": "Some of these results are doubtful; see the notes after them.", "structure": {"cell": {"a": 3.231, "b": 9.662, "c": 4.536}, "sites": [["Mg", "2a", 0, 0, 0], ["Zn", "4d", 0, 0.3333, 0.9961], ["O", "2b", 0, 0.5, 0.7443], ["O", "4d", 0, 0.1656, 0.7481]], "relaxed_in": "r²SCAN", "starting_structure": "a calculated one from the Alexandria database"}, "values": {"host_band_gap_eV": 3.21, "stable_charges": [2, 1, 0], "further_charges_may_be_stable": true, "transition_levels": [{"charges": "+2/+1", "above_valence_band_eV": 3.12, "below_conduction_band_eV": 0.09}, {"charges": "+1/0", "above_valence_band_eV": null, "below_conduction_band_eV": null}], "formation_energy_with_fermi_level_at_valence_band_top_eV": {"+2": -1.99, "+1": 1.13, "0": null}, "formation_energy_with_fermi_level_in_mid_gap_eV": 1.22, "growth_for_these_energies": {"favours_the_defect": "most", "chemical_potentials_from_elements_at_0_K_eV": {"Zn": 0.0}, "in_equilibrium_with": ["the phases into which the crystal would decompose, in its place", "elemental Zn"]}, "opposite_growth": {"chemical_potentials_from_elements_at_0_K_eV": {"Zn": -2.17}, "in_equilibrium_with": ["the phases into which the crystal would decompose, in its place", "O₂ gas at 1000 K and 1 bar", "solid ZnO from the Materials Project"], "adds_to_formation_energy_eV": 2.17}, "unpaired_electrons": {"+2": 0, "+1": 1}}, "ground_state": {"method": "r²SCAN", "program": "our DFT code", "energy_above_hull_meV_per_atom": 47, "magnetic_order": "none"}, "notes_on_the_results": {"notes": ["Aligned by the mean electrostatic potential, HSE06's valence-band top lies 0.91 eV below r²SCAN's, and its conduction-band bottom 0.31 eV above r²SCAN's, whose gap is 1.98 eV with the supercell's settings. Unless it is said below, a deep level stays put while those edges move, so its depth changes by that edge's shift.", "The formation energies and levels are from single points in our DFT code with r²SCAN, at the same k-point, on the structures that VASP relaxed: the perfect cell's and the defect's at charges of +2, +1 and 0. The elements' energies are our DFT code's too, as the chemical potentials are. The structures, the spins, the orbitals that decide which states count and the band masses are VASP's. So are r²SCAN's own gap and band edges above.", "The level (+1/0) isn't given: a further electron may well be held like the one before it, but this method can't show how deeply. It isn't known whether the defect can turn negative. At a charge of +1 the electron has a wide orbital made of the band's own states, so that electron's energy is counted from the conduction-band bottom, and moves with it from r²SCAN to HSE06.", "At a charge of +2, it has 4 O at 1.93 Å. At a charge of +1, with one unpaired electron, it has 4 O at 1.96 Å.", "These energies put the crystal 47 meV per atom above its competing phases of other formulas, so it is taken as level with them, which narrows the chemical potentials' range or fixes them.", "These further numbers aren't settled. By r²SCAN's own states, at +2, +1 and 0, (+1/0) lies 0.38 eV inside the conduction band. A carrier in a wide orbital is counted from its band edge there, and moves with it from r²SCAN to HSE06. The energy of so spread an electron depends on the cell. At its one k-point, the perfect crystal's lowest empty level lies 0.94 eV above the conduction-band bottom.", "These numbers aren't settled, and are only for information. With the Fermi level at the valence-band top, the formation energy came out at 4.27 eV or less at a charge of 0. A bound isn't a run's energy, but that of the next charge with a weakly bound carrier added.", "O₂ is taken as no richer than at 1000 K and 1 bar, and all else is at 0 K. With the Fermi level less than 0.99 eV above the valence-band top its energy is below zero, so it would form until it had pushed the Fermi level back.", "Each charge's spin was chosen at a k-point that splits degenerate levels, and in PBEsol unless another came close there, so a higher one may be the true one. Only its likeliest places were calculated, so a lower one may have been missed. Only the nearest neighbours are listed, so longer bonds may be left out. HSE06 often makes so wide a gap too narrow, by a few tenths of an eV or, in the widest, by over 2 eV, so levels may lie further from one edge or both than is given, and one just inside the true gap may be missed. The edges' error also passes into the formation energies of charged states, and of those with a shallow or localised carrier."]}, "run_times": {"this_property": ["Our DFT code, r²SCAN single point (6 atoms, 128 k-points): 6 s on 4 vCPUs (AMD EPYC).", "Our DFT code, HSE06 single point with band energies (6 atoms, 135 k-points, bands at 1 k-point): 20 s on 16 vCPUs (AMD EPYC).", "Our DFT code, r²SCAN single point with band energies (6 atoms, 243 k-points, bands at 4 k-points): 9 s on 4 vCPUs (AMD EPYC).", "Our DFT code, r²SCAN DFPT Γ-point phonons, permittivity and Born charges with their ground state (6 atoms, 192 k-points, further k-points of its own for the field's response): 48 s on 4 vCPUs (Intel Xeon 6975P-C).", "pydefect, finite-size charge corrections, 6 runs: 2 to 3 s each on 4 vCPUs (AMD EPYC), summing to 14 s.", "Our DFT code, r²SCAN single point, 4 runs (1 k-point): from 15 s (55 atoms, charged cell) to 29 s (55 atoms, spin-polarised, charged cell) on 4 vCPUs (Intel Xeon), summing to 80 s.", "Its runs, timed or not, include those on the perfect crystal, and any on an element, but not those behind its hull of competing phases."]}}